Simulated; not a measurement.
{"property": "XPS core-level shifts at a defect", "host": "zinc-blende CdTe", "formula": "CdTe", "space_group": "F-43m", "defect": "Sc on a site of Cd", "symbol": "Sc_Cd(+1)", "charge": 1, "series": ["Core-level shifts of the host's atoms around a guest on a site of Cd in zinc-blende CdTe"], "method": "Every value is calculated by DFT, and not measured, in the plane-wave PAW program VASP 6.6.1. The cell has 216 sites, on a lattice from r²SCAN in our DFT code, with one mean-value k-point, a cutoff of 320 eV and the PAW files Cd, Sc_sv and Te_GW. The start is the lowest state of this charge in an earlier search of many sites, shapes and spins, in r²SCAN and HSE06. Its relaxation is in the meta-GGA r²SCAN, as a closed shell. That state's bonds, charges and core levels are used to choose at most three atoms, within 5.5 Å of the defect. On that structure, r²SCAN, the screened hybrid HSE06 and the GGA PBEsol give each one's binding energy as the difference of two total energies (ΔSCF), without and with a whole core hole. Its electron leaves the cell, the valence electrons relax, and the atoms and the other core electrons are held. The hole has no spin, and there is no spin–orbit coupling. Such an energy holds a constant of the PAW file, so only its shift is given, from a reference in the same supercell. Our own code aligns each cell with the perfect one by its far atoms' core levels, and takes out the potential of a charged defect's images, as Kumagai and Oba's point charges (Phys. Rev. B 89, 195205) in the crystal's calculated static permittivity. Bader charges are from critic2, with the smooth valence density summed in the whole density's basins, so they can differ from all-electron ones. The warm-ups start from neutral atoms' density, which in a charged cell draws a harmless warning from VASP's mixer (BRMIX).", "definitions": "A positive shift is to a higher binding energy. It's that between two peaks of one sample, with one Fermi level, in the limit of few defects. A defect that moves the Fermi level also moves all the peaks together, which isn't counted. A charged defect's own potential is counted, with no screening by free carriers or by a nearby defect of the other sign. The initial-state part is from the Kohn–Sham core level in the ground state, and the screening part is the rest, which is negative where the electrons screen the hole better than at the reference. The final state is the one that an SCF with a closed shell reached, and there are no satellites, widths or intensities. Few atoms lie beside a dilute defect, so a shift doesn't show that its peak could be seen. A small v is a vacancy.", "lab_check": "This method missed its lab check, whose mark was a mean miss of 25%. On 36 shifts of a host's atom with one or two known bonds changed, r²SCAN's mean miss was 0.63 eV, or 56% of the measured shifts' mean size (59% in HSE06 and 52% in PBEsol). Of the 34 that were measured at 0.3 eV or more, it gave 33 the right sign and 1 almost no shift, but it gave the smaller shift of Si–H in silicon the wrong sign. All are lines of O, C, Si, Ge or As, so no metal's line was checked, and none was measured at a lone defect in a bulk crystal. They are of the same bond at a surface, at an interface or in a film, where its strain, screening and charge differ. Our shift was too large in 13 of the 14 where our defect was charged (mostly O–H), and too small in 15 of the 22 where it was neutral. On 6 shifts between two forms of a guest, mostly in heavily doped or implanted samples, r²SCAN's mean miss was 2.55 eV (89%), with every sign right. Most of that miss is from two shifts in SiO₂ between forms of opposite charge, which it made about 2.5 times too large.", "known_error": "In our tests in r²SCAN, a cell about twice as large moved 35 shifts at 16 charged defects by a mean 0.02 eV (1.5% of their mean size) and at most 0.08, and 12 shifts at 6 neutral ones by a mean 0.04 eV (6%) and at most 0.15, at a deep defect in silicon. A cutoff of 600 eV with harder PAW files for the light elements moved 20 shifts by a mean 0.01 eV (0.7%). Like atoms' core levels in the perfect cells differ by up to 0.04 eV, and mostly by under 0.01, so a shift of under 0.1 eV means little. Searching 47 defects again, with three times the random moves, found a state that was over 0.1 eV lower at 5 of their 154 stable charges (3%), all in oxides.", "notes": ["Sc's own line isn't given, as this defect is the reference for Sc's other forms in this crystal."], "lines": [{"line": "Te 3d", "atom": "Te4", "which": "the Te whose bonds the defect changes most, or one of several such, which is on or near a site of its own, 2.8 Å from the nearest part of the defect", "neighbours_in_r²SCAN": "1 Sc at 2.81 Å and 3 Cd at 2.90 Å", "Bader_charge_in_r²SCAN_e": -0.81, "against": "the line of Te in the perfect crystal", "shift_eV": {"r²SCAN": 0.37, "HSE06": 0.4, "PBEsol": 0.32}, "agreement_between_methods": "The three methods agree on the sign. They span 0.08 eV, or 22% of their mean size.", "parts_in_r²SCAN_eV": {"initial_state": 0.3, "screening": 0.07}, "alignment_and_images_included_in_r²SCAN_eV": 0.19, "reference_sites_in_r²SCAN": [{"neighbours": "4 Cd at 2.84 Å", "Bader_charge_e": -0.6}]}, {"line": "Cd 3d", "atom": "Cd10", "which": "of the Cd at and around the defect, the one with the largest initial-state shift, which is on or near a site of its own, 4.7 Å from the nearest part of the defect", "neighbours_in_r²SCAN": "4 Te at 2.82 to 2.90 Å", "Bader_charge_in_r²SCAN_e": 0.6, "against": "the line of Cd in the perfect crystal", "shift_eV": {"r²SCAN": 0.3, "HSE06": 0.31, "PBEsol": 0.27}, "agreement_between_methods": "The three methods agree on the sign. They span 0.04 eV, or 14% of their mean size.", "parts_in_r²SCAN_eV": {"initial_state": 0.3, "screening": 0.0}, "alignment_and_images_included_in_r²SCAN_eV": 0.19, "reference_sites_in_r²SCAN": [{"neighbours": "4 Te at 2.84 Å", "Bader_charge_e": 0.6}]}], "structure_in_r²SCAN": {"shape": "One Sc lies on a 4-fold site of Cd, with 4 Te at 2.81 Å.", "largest_force_eV_per_Å": 0.03, "triplet_above_the_closed_shell_at_this_structure_and_k_point_eV": 1.67, "nearest_and_most_shifted_atoms": {"columns": "atom, x, y and z (Å from the defect's middle), Bader charge (e), and initial-state shift (eV; Cd 3d and Te 3d) from its own site in the perfect crystal, or for one of the defect's own atoms from its reference", "rows": ["Sc1 0.000 0.000 0.000 +1.64 –", "Te2 -1.626 -1.618 1.619 -0.81 +0.30", "Te3 1.619 1.626 1.619 -0.81 +0.30", "Te4 -1.621 1.621 -1.621 -0.81 +0.30", "Te5 1.619 -1.619 -1.625 -0.81 +0.30", "Cd6 3.303 -3.302 0.032 +0.60 +0.30", "Cd7 0.030 -3.302 3.304 +0.60 +0.30", "Cd8 3.303 -0.030 3.303 +0.60 +0.30", "Cd9 3.305 0.038 -3.308 +0.60 +0.30", "Cd10 3.304 3.310 -0.037 +0.60 +0.30", "Cd11 -0.038 3.310 3.305 +0.60 +0.30", "Cd12 -0.038 -3.305 -3.309 +0.60 +0.30", "Cd13 -3.310 0.039 3.305 +0.60 +0.30", "Cd14 -3.311 -3.305 -0.038 +0.60 +0.30", "Cd15 -3.308 -0.031 -3.308 +0.60 +0.30", "Cd16 0.032 3.309 -3.308 +0.60 +0.30"]}, "primitive_cell_Å": ["3.2787 -3.2787 0.0000", "-3.2787 0.0000 -3.2787", "3.2787 3.2787 0.0000"], "supercell_matrix": [[-3, -6, -3], [-3, 0, 3], [-3, 0, -3]], "nearest_image_Å": 19.7}, "run_times": ["r²SCAN relaxation in VASP, with core levels and a triplet's single point (216 atoms): 1,505 s on 16 vCPUs (Intel Xeon).", "r²SCAN relaxation of the perfect cell in VASP, with core levels (216 atoms): 1,719 s on 16 vCPUs (AMD EPYC).", "r²SCAN single point in VASP, and its Bader charges in critic2, 2 runs (216 atoms): 1,249 to 2,111 s each on 16 vCPUs (AMD EPYC, Intel Xeon).", "r²SCAN single points without a core hole and with each, in VASP, from a semilocal warm-up, 3 runs (216 atoms): 1,744 to 5,211 s each on 16 vCPUs (AMD EPYC, Intel Xeon).", "HSE06 single point without a core hole, in VASP, from a semilocal warm-up, 2 runs (216 atoms): 5,432 to 6,703 s each on 16 vCPUs (AMD EPYC, Intel Xeon).", "HSE06 single point with a core hole, in VASP, from a semilocal warm-up, 4 runs (216 atoms): 4,714 to 8,454 s each on 16 vCPUs (AMD EPYC, Intel Xeon).", "PBEsol single points without a core hole and with each, in VASP, from a semilocal warm-up, 3 runs (216 atoms): 1,318 to 2,406 s each on 16 vCPUs (AMD EPYC, Intel Xeon).", "PBEsol single point without a core hole, in VASP, from a semilocal warm-up (216 atoms): 646 s on 16 vCPUs (Intel Xeon)."]}